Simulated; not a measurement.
{"formula": "Ba5Al", "space_group": "C2/m", "property": "orbital make-up of the electronic states", "method": {"name": "r²SCAN, with Löwdin's projections of the states", "program": "our DFT code", "known_error": "In our tests on 61 crystals, our DFT code and VASP agreed within 0.05 eV on a centre and 1 point on a share nine times in ten, but another choice of orbitals often changes a share by 10 to 60% of itself, and typically moves a centre by 0.1 eV, or by 0.3 for an early metal's d and 0.7 for a metal's p."}, "notes": ["Our DFT code projects the states on free atoms' orbitals, made orthogonal by Löwdin's method, and our own script averages over energy, so counts and shares are approximate."], "caution": "The crystal's structure or ground state is in some doubt; see the notes after the results.", "structure": {"cell": {"a": 15.326, "b": 4.379, "c": 11.033, "beta": 115.11}, "sites": [["Ba", "2a", 0, 0, 0], ["Ba", "4i", 0.3395, 0, 0.234], ["Ba", "4i", 0.3751, 0, 0.6203], ["Al", "2c", 0, 0, 0.5]], "relaxed_in": "r²SCAN", "starting_structure": "a calculated one from the Alexandria database"}, "values": {"filled_shells": null, "shares_at_the_fermi_level_percent": null}, "ground_state": {"method": "r²SCAN", "program": "our DFT code", "energy_above_hull_meV_per_atom": 32, "magnetic_order": "ferromagnetic"}, "notes_on_the_results": {"notes": ["A run for this analysis departs from the ground state's: a moment differs by 0.24 μB. So one of the two isn't converged, or they are in different states. For that reason its figures, which follow, don't count as the crystal's values. Filled states per atom, of the shells that this analysis covers, with their centre, and in brackets their mean energies around the 10% and the 90% mark: Ba 5p, 6.0 electrons at −14.60 eV (−14.94 to −14.28); Al 3p, 3.2 electrons at −0.89 eV (−3.11 to −0.31). Energies are from the Fermi level, and states are counted down to −17 eV. A shell may have gaps between its marks, and a little weight in a distant band can pull either one far out.", "A run for this analysis departs from the ground state's: a moment differs by 0.24 μB. So one of the two isn't converged, or they are in different states. For that reason its figures, which follow, don't count as the crystal's values. States at the Fermi level, per eV and per atom of each element: Ba 5d 0.765 and Al 3p 0.430. So the states there are 75% Ba 5d, 8% Al 3p and 17% in other orbitals. The d shell of Ba is wide enough to take in part of its neighbours' states, so its share can be too high. All the states, of both spins, per eV and atom: 0.851 at the Fermi level. Below it they average 1.075 over 0.3 eV and 1.071 over 1.5 eV, and above it 1.379 and 1.604. Within 1.5 eV of the Fermi level, and averaged over about 0.1 eV, that density is highest (1.93) at +1.00 eV. It is lowest (0.68) at −1.25 eV.", "The remaining notes are on the crystal's structure and ground state.", "DFT often gives a metal weak moments that the real one lacks, so this one's may not be real."]}, "run_times": {"this_property": ["Our DFT code, r²SCAN single point with density of states, 8 runs (6 atoms, 16×16×16 k-mesh for the density of states, spin-polarised): from 7.5 min (9×9×9 k-mesh) to 15 min (13×13×13 k-mesh) on 16 vCPUs (AMD EPYC), summing to 89 min.", "Of these, the runs added for the analysis of the shells (methods run: r²SCAN) used 12 vCPU-hours.", "Of these, the runs added for the analysis of the Fermi level (methods run: r²SCAN) used 12 vCPU-hours.", "A calculation may also rest on runs that weren't added for it."]}}